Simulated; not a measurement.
{"compound": "Gd(C5H4SiMe3)3", "formula": "C24H39GdSi3", "g_per_mol": 569.1, "ligands_with_charges_guessed_from_their_bond_lengths": {"C5H4SiMe3": "C[Si](C)(C)c1cc[cH-]c1, bound by 5 C"}, "crystal": "The start is a measured structure (at 143 K, Matthew R. MacDonald et al., 2013, doi:10.1021/ja403753j; COD 4120019). As it's used here, it's in Pbca and is made of molecules, with 8 C24H39GdSi3 in a primitive cell.", "method": "Plane-wave PAW DFT in VASP 6.6.1, at 520 eV, without spin–orbit coupling. rev-vdW-DF2 relaxed the crystal, with its cell and in its starting symmetry unless a mode at Γ proved clearly unstable, and the free molecule. r²SCAN-D4, r²SCAN+rVV10 and, in all but the dearest crystals, PBE0-D4 are single points on those structures. The compound is taken to stay this crystal and to evaporate whole: melting, other crystal forms, the loss of a ligand and decomposition weren't calculated, so a value doesn't show that it can be sublimed. Each molecule is in a cube that keeps it over 9 Å from its images, with a dipole correction. The crystal's k-mesh is 2×1×1 for its energies, in a primitive cell of 8.2×22.0×28.7 Å, and repeats over at least 10.5 Å for its relaxation. PBE0's exact exchange is cut off at 7 Å in both phases. No larger or smaller molecule was tried in the vapour. Its vibrations weren't calculated, so it has no vapour pressure, and the crystal's stability is untested.", "known_errors": ["In a check against measurements, rev-vdW-DF2 met our marks for enthalpies and temperatures, but missed our mark for changes between like compounds. They're mostly halides, carbonyls, cyclopentadienyls and β-diketonates, with no amide or alkoxide. Some vibrations, single points and gases' shapes were redone after its first scores.", "On 69 measured crystals the enthalpy's mean error was 13% in rev-vdW-DF2, 13% in r²SCAN-D4, 19% in r²SCAN+rVV10 and 11% in PBE0-D4, with biases of +8%, +3%, +17% and +3%. Part of that is the measurements', as two of one compound differ by 13% on average, in the 39 that have several. In rev-vdW-DF2 the change between 92 like pairs was off by 14 kJ/mol (81% of its mean size), with the right sign in 40 of the 53 changes of 10 kJ/mol or more.", "On 29, the kelvins at which a measured pressure is reached were off by 8%, 12%, 8% and 12%, in that order of methods, and the pressures by a mean 1.0, 1.6, 1.0 and 1.7 powers of ten. For the 16 metal-organics, hypothetical packings included, log10 of the calculated pressure over the measured one averaged +1.2, +1.9, +0.1 and +2.4, and 9 M(acac)3's entropies of sublimation were 12 to 20% too high, which r²SCAN+rVV10's high enthalpies offset.", "Hypothetical packings were off by 24% in 25 enthalpies and 15% in 6 temperatures, in rev-vdW-DF2. The worst temperature, ZrBr4's, was off by -44%.", "A second DFT program, our DFT code, repeated 44 early crystals' static energies on the same structures. It differed by a mean 1.5% in r²SCAN+rVV10, but was always lower in rev-vdW-DF2: by 4 to 7% for compounds with carbon, and by up to 18% for halides.", "In small crystals, 680 eV (six tested) or finer grids (five) moved the static energies by 0.6% at most. Another 3 Å on the least vacuum and the mesh's least repeat (eleven) moved them by up to 0.3%, or 2% in SbI3. A larger cell for the vibrations moved six crystals' entropies by up to 1.6%, and their lowest optical modes by up to 7%, but in 39 whose first cell had forces of over 0.04 eV/Å it moved the entropy by up to 6%, and in 17 of those a low mode by 10 to 58%. ", "For a random 30 early molecules of over 35 atoms, a longer search of the gas's shapes, from another seed, gained at most 0.6 kJ/mol (0.3% of the static energy). "], "spin": {"net_unpaired_electrons": "0", "about": "No other spin of the crystal's own molecule was calculated. The 4f shell of Gd is held in the core, and isn't counted."}, "sublimation": [{"change": "Gd(C5H4SiMe3)3, crystal → Gd(C5H4SiMe3)3, gas", "static_energy_kJ_per_mol": {"rev-vdW-DF2": 156.5, "r²SCAN-D4": 133.1, "r²SCAN+rVV10": 154.5, "PBE0-D4": 134.0, "range": "23.4 kJ/mol, 16% of their mean size"}, "enthalpy_at_298_K_kJ_per_mol_guessed_as_2RT_less": {"rev-vdW-DF2": 151.6, "r²SCAN-D4": 128.2, "r²SCAN+rVV10": 149.5, "PBE0-D4": 129.0, "range": "23.4 kJ/mol, 17% of their mean size"}}], "parts_of_the_first_static_energy_kJ_per_mol": {"parting_the_rigid_molecules_in_rev-vdW-DF2": 165.3, "their_relaxing_in_the_gas_in_rev-vdW-DF2": -8.8, "the_D4_term_of_r²SCAN-D4": 97.1, "the_D4_term_of_PBE0-D4": 154.6}, "in_rev-vdW-DF2": {"mean_bonds_Å": {"measured": {"Gd–C": 2.716}, "relaxed_crystal": {"Gd–C": 2.711}, "gas": {"Gd–C": 2.712}}, "crystal": {"density_g_per_cm3": 1.465, "short_contacts_between_molecules_Å": {"C···H": 2.69, "H···H": 2.18, "C···C": 3.46}, "space_group": "Pbca", "hall_symbol": "-P 2ac 2ab", "cell_Å_and_degrees": [8.174, 21.955, 28.747, 90.0, 90.0, 90.0], "fractional_sites": "Gd 0.0732 0.2681 0.1247; Si 0.2176 0.3996 0.0267; Si 0.2369 0.1124 0.1801; Si 0.7653 0.4104 0.1488; C 0.2294 0.4569 0.0755; C 0.4064 0.4109 0.9898; C 0.0331 0.4112 0.9885; C 0.4341 0.0963 0.1487; C 0.2402 0.0711 0.2377; C 0.0587 0.0830 0.1450; C 0.5729 0.4175 0.1844; C 0.9392 0.4338 0.1881; C 0.7522 0.4625 0.0969; C 0.2105 0.2147 0.0499; C 0.3449 0.2326 0.0784; C 0.2396 0.2993 0.2022; C 0.0803 0.2831 0.2182; C 0.7655 0.2245 0.1271; C 0.7906 0.2448 0.0805; C 0.1386 0.2682 0.0315; C 0.3517 0.2966 0.0787; C 0.3179 0.2455 0.1867; C 0.0600 0.2201 0.2114; C 0.7579 0.2764 0.1561; C 0.8013 0.3089 0.0814; C 0.2228 0.3201 0.0496; C 0.2064 0.1956 0.1909; C 0.7839 0.3297 0.1285; H 0.3389 0.4479 0.0969; H 0.1222 0.4554 0.0986; H 0.2402 0.5037 0.0619; H 0.4018 0.3819 0.9584; H 0.4182 0.4586 0.9782; H 0.5174 0.3985 0.0095; H 0.0258 0.3740 0.9628; H 0.0435 0.4544 0.9691; H 0.9166 0.4120 0.0077; H 0.4299 0.1104 0.1120; H 0.4592 0.0471 0.1492; H 0.5381 0.1196 0.1655; H 0.3444 0.0861 0.2592; H 0.2512 0.0214 0.2326; H 0.1275 0.0799 0.2577; H 0.0545 0.1040 0.1101; H 0.0673 0.0334 0.1399; H 0.9411 0.0925 0.1624; H 0.4629 0.4090 0.1632; H 0.5618 0.4632 0.2001; H 0.5750 0.3837 0.2127; H 0.9337 0.4080 0.2209; H 0.9282 0.4824 0.1972; H 0.0616 0.4265 0.1729; H 0.6447 0.4513 0.0753; H 0.8612 0.4594 0.0745; H 0.7399 0.5104 0.1080; H 0.1738 0.1680 0.0420; H 0.4283 0.2026 0.0969; H 0.2931 0.3448 0.2031; H 0.9894 0.3135 0.2332; H 0.7506 0.1772 0.1381; H 0.7973 0.2164 0.0495; H 0.0354 0.2693 0.0074; H 0.4442 0.3235 0.0969; H 0.4419 0.2431 0.1729; H 0.9503 0.1943 0.2205; H 0.7384 0.2756 0.1937; H 0.8188 0.3377 0.0509"}, "gas": {"Gd(C5H4SiMe3)3": {"search": "The learned potential OrbMol-v2 relaxed 32 shaken starts, with any groups turned, and no other isomer tried. DFT relaxed the shape that it has in the crystal's start, and the potential's lowest. They ended within 0.3 kJ/mol.", "ligand_atoms_at_bonding_distance": "Gd has 15 C", "dipole_D": 0.51, "structure_Å": "Gd -0.236 -0.122 -0.213; Si 3.099 1.733 -1.117; Si -2.294 -3.398 -1.285; Si 0.379 2.202 3.296; C 3.374 0.927 0.572; C 4.609 1.393 -2.185; C 2.844 3.588 -0.944; C -1.512 -4.383 -2.685; C -3.408 -4.518 -0.261; C -3.359 -2.015 -2.007; C -0.791 2.921 4.586; C 1.307 0.768 4.095; C 1.590 3.545 2.773; C -0.508 0.633 -2.812; C 0.181 -0.614 -2.839; C 1.134 -2.262 0.731; C 0.149 -1.960 1.719; C -2.550 0.849 0.758; C -2.006 1.893 -0.045; C 0.363 1.596 -2.255; C 1.461 -0.412 -2.281; C 0.464 -2.757 -0.409; C -1.115 -2.256 1.169; C -1.747 0.732 1.915; C -0.860 2.388 0.613; C 1.587 0.962 -1.888; C -0.946 -2.729 -0.175; C -0.670 1.665 1.840; H 4.180 1.419 1.142; H 3.652 -0.133 0.452; H 2.468 0.965 1.202; H 4.496 1.848 -3.182; H 5.525 1.801 -1.726; H 4.758 0.311 -2.328; H 2.707 4.051 -1.934; H 3.718 4.064 -0.470; H 1.963 3.832 -0.332; H -0.855 -3.764 -3.317; H -2.289 -4.811 -3.338; H -0.908 -5.215 -2.290; H -2.835 -5.351 0.175; H -4.219 -4.944 -0.874; H -3.873 -3.964 0.570; H -2.774 -1.327 -2.637; H -4.164 -2.435 -2.633; H -3.838 -1.421 -1.212; H -1.357 3.770 4.171; H -0.241 3.277 5.472; H -1.521 2.167 4.920; H 0.609 0.000 4.465; H 1.882 1.131 4.964; H 2.015 0.280 3.408; H 1.062 4.399 2.320; H 2.341 3.189 2.052; H 2.131 3.923 3.656; H -1.511 0.819 -3.197; H -0.206 -1.548 -3.242; H 2.213 -2.174 0.857; H 0.346 -1.589 2.723; H -3.451 0.276 0.540; H -2.407 2.244 -0.995; H 0.127 2.648 -2.103; H 2.232 -1.173 -2.166; H 0.941 -3.085 -1.330; H -2.070 -2.147 1.680; H -1.918 0.034 2.734; H -0.232 3.206 0.264"}}}, "run_times": ["r²SCAN single point on a molecule, to choose its spin, in VASP (67 atoms): 62 s on 32 vCPUs (AMD EPYC).", "rev-vdW-DF2 relaxation of a crystal and its cell in VASP, 3 runs (536 atoms): 7,727 to 11,604 s each on 32 vCPUs (AMD EPYC, Intel Xeon).", "single points on a crystal, up to r²SCAN+rVV10, in VASP (536 atoms): 5,640 s on 32 vCPUs (AMD EPYC).", "single points on a crystal, up to PBE0, in VASP (536 atoms): 24,367 s on 32 vCPUs (AMD EPYC).", "rev-vdW-DF2 single point on a molecule in its crystal's shape, in VASP (67 atoms): 134 s on 32 vCPUs (AMD EPYC).", "a search of a molecule's shapes, with the learned potential OrbMol-v2 (67 atoms): 495 s on 8 vCPUs (AMD EPYC).", "rev-vdW-DF2 relaxation of a molecule in VASP, 2 runs (67 atoms): 819 to 3,073 s each on 32 vCPUs (AMD EPYC).", "single points on a molecule, up to r²SCAN+rVV10, in VASP (67 atoms): 470 s on 32 vCPUs (AMD EPYC).", "single points on a molecule, up to PBE0, in VASP (67 atoms): 723 s on 32 vCPUs (AMD EPYC)."]}